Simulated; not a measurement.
{"formula": "Rb2NpNb3O12", "space_group": "R-3m", "property": "refractive index and optical absorption", "method": {"name": "r²SCAN by independent particles, moved to HSE06's gap, without excitons, local fields, phonons or spin–orbit coupling", "program": "dft", "known_error": "In our tests on 54 crystals with direct gaps over 1.2 eV, it missed the refractive index measured below the gap by 3% on average, while Abbe numbers were about a quarter too high, and absorption near the edge was often only half the measured."}, "notes": ["The onsets share the error of HSE06's gap. In our three tests on gaps that end in an empty f level, HSE06 without spin–orbit coupling lay 0 to 1.1 eV above the measured optical gap.", "Coordinates of k are in the reciprocal axes of the conventional cell.", "The remaining notes are on the crystal's structure and ground state.", "Where empty 5f levels set the gap, that in r²SCAN can be far narrower than a hybrid functional's, and we haven't tested it against measurement.", "With spin–orbit coupling a gap in r²SCAN is usually too narrow, so it needn't be nearer the real one than the gap without."], "caution": "Some of these results are doubtful; see the notes after them.", "values": {"refractive_index_at_long_wavelengths": 2.11, "electronic_permittivity": 4.44, "refractive_index_at_589_nm": 2.2, "refractive_index_at_589_nm_by_polarisation": {"across c": 2.22, "along c": 2.17}, "birefringence_at_long_wavelengths": 0.048, "birefringence_at_589_nm": 0.046, "abbe_number": null, "onset_of_direct_absorption_at_1_per_μm_eV": 3.48, "onset_above_band_gap_eV": 0.89, "onset_of_direct_absorption_at_10_per_μm_eV": 3.84, "direct_absorption_at_589_nm_per_μm": 0, "efficiency_of_an_ideal_solar_cell_0.5_μm_thick_by_direct_absorption_percent": 1.5}, "structure": {"cell": {"a": 7.391, "c": 18.79}, "sites": [["Rb", "6c", 0, 0, 0.3929], ["Np", "3a", 0, 0, 0], ["Nb", "9d", 0.5, 0, 0.5], ["O", "18h", 0.1253, 0.8747, 0.1848], ["O", "18h", 0.1277, 0.8723, 0.9382]], "relaxed_in": "r²SCAN", "starting_structure": "a calculated one from the Alexandria database"}, "ground_state": {"method": "r²SCAN", "program": "dft", "energy_above_hull_meV_per_atom": 49, "magnetic_order": "none"}, "notes_on_the_results": {"notes": ["Every transition is moved up by 1.61 eV, which makes the least direct gap 2.59 eV, as in HSE06. That is also its band gap.", "The transition across r²SCAN's least direct gap, at the zone-boundary point k = (0, 0, 1.5), is forbidden or nearly so: its Kane energy 2|p|²/m is under 0.01 eV. The first transition at that point whose mean Kane energy is 1 eV or more lies 2.10 eV higher.", "Direct absorption that is under 1 per μm, but can still matter in a thick piece, begins at the least direct gap of 2.59 eV.", "The polarisations' onsets lie close together: their spread, from where one reaches 1 per μm to where all do, is 0.05 eV.", "Up to 10 eV, the mean ε₂, smoothed by 0.1 eV, has peaks of 4.3 at 4.2 eV, 8.2 at 6.5 eV and 1.7 at 9.2 eV.", "The mean index rises by 0.0800 from 656 to 486 nm, for an Abbe number of 15.0, which doesn't count, since the crystal absorbs at or near those wavelengths.", "Sunlight (AM1.5G) offers 5.1 mA/cm² above the band gap of 2.59 eV, of which a film 500 nm thick on a mirror, with no reflection at its front, absorbs 0.7. With only the radiative loss of a perfect absorber with that gap, a film's efficiency would be 1.5%. That is as uncertain as the absorption near the edge.", "The shift exceeds the gap that it corrects, so the strength of the absorption near the edge is uncertain. With an empty 5f shell, the real absorption can begin far under HSE06's gap. UO₃'s begins about 1 eV under it (Wei et al., Chem. Sci. 16, 6744, 2025), and uranyl salts absorb from 2.5 eV (Skrodzki et al., Sci. Rep. 8, 11629, 2018), though our HSE06 gives UO₂F₂ a gap of 5.0 eV. If p, d or f levels of Np form a band edge, spin–orbit coupling mixes them, which can brighten a weak or forbidden transition, though not one that parity forbids. r²SCAN misplaces the f levels of Np, so the transitions from or to them are unreliable.", "Spin–orbit coupling, which is left out, narrows the least direct gap by 0.33 eV, and may move the onsets by as much. A solar cell's efficiency could be far from this one."]}, "run_times": {"this_property": ["HSE06 single point with band energies (18 atoms, 4×4×4 k-mesh, bands at 1 k-point): 1.8 min on 16 vCPUs (Intel Xeon).", "r²SCAN single point with independent-particle optics, 2 runs (18 atoms, 4×4×4 k-mesh): 34 s (1 k-point for the optics, 52 empty bands) and 17 min (88 empty bands, k·p interpolation between the k-points) on 4 vCPUs (Intel Xeon).", "Together these used 97 vCPU-minutes."]}}